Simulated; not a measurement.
{"material": "amorphous B₅₆Si₂₂H₁₄O₈ at 1.694 g/cm³", "family": "covalent amorphous films", "design": {"base": "B", "second": "H", "second_percent": 14, "third": "O", "third_percent": 8, "fourth": "Si", "fourth_percent": 22, "packing": 73}, "nominal_atomic_percent": {"B": 56.0, "H": 14.0, "O": 8.0, "Si": 22.0}, "method": "Learned potentials (NEPs) cooled 6 melts of about 112 atoms (starting temperature 2200 to 2500 K) at 4.7 to 22 K/ps, at the design's density. Of several coolings of each, the amorphous one of lowest energy was annealed by the learned potential PET-MAD. The amorphous ones were 6 from NEP89. r²SCAN+rVV10 then relaxed each glass's atoms at 0 K. Springs hindered gas molecules from forming while it was hot, and O from bonding to C or H. The density is an input. So fast a quench leaves far more dangling bonds than a real film has, and the composition may really crystallise or unmix. VASP then calculated the cells in r²SCAN+rVV10 at one k-point, without spin. A cell counts as relaxed if no force is over 0.15 eV/Å. A learned potential proposes how the ions follow a strain or a field, and directions in which it slides are pinned. That can leave one cell's modulus a fifth too high. The moduli are Voigt's averages, an upper bound. Neighbours are counted within 0.4 Å of the sum of their covalent radii but not across four-membered rings, and their means are over the atoms other than hydrogen. The mean bond length averages each kind of bond's median, and leaves out bonds to hydrogen. The formation energy is from the elements' crystals and molecules, whose runs had their own cutoff and k-meshes, with no correction. The electrons' responses are plain r²SCAN's. The spectrum is of independent electrons on a finer mesh, with the empty bands raised by HSE06's shift. The index is at 633 nm, from ε∞ in a finite field, with that spectrum's dispersion. A defect's absorption can pull a cell's index below √ε∞.", "check_against_measurements": {"summary": "Against measurements on deposited films, at their measured densities, this method's mean error, and its root-mean-square error in a change, were: Young's modulus 15% high and 31% (9 cases, and 4 with no value); index 31% high and 76% (10 cases, and 7 with no value); dielectric constant κ 4% low and 23% (13 cases, and 1 with no value). Over amorphous materials of all sorts, they were 1% high and 2% for 50 bond lengths, and 1% high and 13% for 53 coordination numbers. The index did no better than predicting no change. No formation energy or thermal conductivity was compared.", "properties": {"Young's modulus": {"bar": "missed, with an error in a change of 31%, against a bar of 22% and 143% for predicting no change", "least_change_taken_as_resolved": "37%"}, "dielectric constant κ": {"bar": "missed, with an error in a change of 23%, against a bar of 15% and 40% for predicting no change", "least_change_taken_as_resolved": "27%"}, "mean bond length": {"bar": "missed, with an error in a change of 2.7% among films, against a bar of 2% and 22% for predicting no change", "least_change_taken_as_resolved": "4%"}, "mean coordination number": {"bar": "missed, with an error in a change of 13% (15% among films), against a bar of 10% and 69% for predicting no change", "least_change_taken_as_resolved": "17%"}}, "failed": {"refractive index": "an error in a change of 76%, against a bar of 3.5% and 18% for predicting no change"}}, "density_g_per_cm3": {"mean": 1.694, "standard_error": 0.0, "cells": 6}, "youngs_modulus_gpa": {"mean": 78.931, "standard_error": 2.53, "cells": 6}, "mean_coordination": {"mean": 4.789, "standard_error": 0.034, "cells": 6}, "mean_bond_length_angstrom": {"mean": 1.882, "standard_error": 0.004, "cells": 6}, "formation_energy_ev_per_atom": {"mean": -0.087, "standard_error": 0.011, "cells": 6}, "pressure_gpa": {"mean": -2.449, "standard_error": 0.53, "cells": 6}, "reuss_lower_bound_on_youngs_modulus_gpa": 61.578, "neighbours": {"B": {"B": {"number": 4.25, "median_distance_angstrom": 1.793}, "H": {"number": 0.229, "median_distance_angstrom": 1.193}, "O": {"number": 0.215, "median_distance_angstrom": 1.375}, "Si": {"number": 0.771, "median_distance_angstrom": 2.065}}, "H": {"B": {"number": 0.915, "median_distance_angstrom": 1.193}, "Si": {"number": 0.096, "median_distance_angstrom": 1.495}}, "O": {"B": {"number": 1.5, "median_distance_angstrom": 1.375}, "Si": {"number": 0.611, "median_distance_angstrom": 1.654}}, "Si": {"B": {"number": 1.973, "median_distance_angstrom": 2.065}, "H": {"number": 0.061, "median_distance_angstrom": 1.495}, "O": {"number": 0.224, "median_distance_angstrom": 1.654}, "Si": {"number": 1.782, "median_distance_angstrom": 2.384}}}, "notes_on_the_results": {"remarks": ["Cell 1 gave no response to a field. Its ε∞ was very uneven or far too large, as a level in the gap can make it, and is left out.", "Cell 2 gave no response to a field. Its ε∞ was very uneven or far too large, as a level in the gap can make it, and is left out.", "Cell 3 gave no response to a field. Its ε∞ was very uneven or far too large, as a level in the gap can make it, and is left out.", "Cell 4 gave no response to a field. Its ε∞ was very uneven or far too large, as a level in the gap can make it, and is left out.", "The cells that count have small voids, as 3% of their volume lies over 2.5 Å from any atom.", "HSE06's highest filled and lowest empty levels at Γ, which may be a defect's, lie 0.68, 0.71, 0.71, 0.87 eV apart in the cells. It puts the six levels on each side of the gap 0.43 eV further apart, on average, than r²SCAN does."]}, "run_times": ["melt and quenches on learned NEPs in LAMMPS, and an anneal on PET-MAD-S 1.6, 6 runs (109 to 114 atoms): 2,849 to 3,878 s each on 4 vCPUs (AMD EPYC, Intel Xeon).", "r²SCAN+rVV10 relaxation in VASP, 6 runs (109 to 114 atoms): 940 to 1,607 s each on 16 vCPUs (AMD EPYC).", "r²SCAN response to a field in VASP, 4 runs (109 to 114 atoms): 1,043 to 2,151 s each on 16 vCPUs (AMD EPYC, Intel Xeon).", "r²SCAN response to a field in VASP (again, by damped steps, as the Born charges had missed their sum rule), 3 runs (109 to 114 atoms): 3,063 to 7,120 s each on 16 vCPUs (AMD EPYC).", "r²SCAN+rVV10 force constants in VASP, 4 runs (109 to 114 atoms): 741 to 1,851 s each on 16 vCPUs (AMD EPYC).", "r²SCAN+rVV10 elastic constants in VASP, 6 runs (109 to 114 atoms): 912 to 1,518 s each on 16 vCPUs (AMD EPYC, Intel Xeon).", "HSE06 levels in VASP, 4 runs (109 to 114 atoms): 72 to 135 s each on 16 vCPUs (AMD EPYC).", "r²SCAN optical spectrum in VASP, 4 runs (109 to 114 atoms): 352 to 511 s each on 16 vCPUs (AMD EPYC).", "r²SCAN response to a field in VASP (again, by damped steps, as the Born charges had missed their sum rule), with no result: 6,869 s on 16 vCPUs (AMD EPYC)."]}